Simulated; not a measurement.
{"formula": "MgTi2VO6", "space_group": "R3", "property": "lattice thermal conductivity", "of": {"temperature_K": 600}, "method": {"name": "the phonons' Boltzmann equation with three-phonon, four-phonon and isotope scattering but none by spins, and wave-like tunnelling between branches, on forces from r²SCAN+U", "program": "The DFT code, phono3py 4.13 and FourPhonon 1.3, with our own scripts for the force constants", "known_error": "In our test of r²SCAN near 300 K on 44 crystals that are bonded in three dimensions, it lay typically 13% above single crystals' measured values and 50% above polycrystals', and one in ten was off by a factor of 2. None of those was a metal or a magnet, or held hydrogen."}, "notes": ["The crystal is taken as perfectly ordered, and any mixing of its elements on one kind of site, as in a solid solution, would usually lower the conductivity, and greatly if their masses differ widely.", "The conductivity is a mean over directions, for the perfect lattice as it is at 0 K, whether or not that survives to this temperature.", "The force constants were fitted to the forces in 70 randomly displaced supercells, with Born charges found by perturbation theory with PBEsol+U, on the crystal as relaxed in that, with a U of 2.4 eV on V.", "The forces are those of the antiferromagnetic state that was calculated, at 0 K. Heat that the spins carry is left out, and so is their scattering of phonons. That scattering would lower the lattice's part, above all where the spins are disordered. In our test at 300 K, MnF₂, MnO and MnTe, and NiO and Fe₂O₃ with a U, came out at 0.7 to 1.4 times their measured conductivities, but Cr₂O₃ at 3.4 times.", "The strongest bonds set the cubic forces' share, which says little of a loosely held atom.", "The carriers' medians are weighted by the heat that each mode carries, and that of the free path needn't be the product of the other two. These medians follow whichever modes still carry the heat, so more scattering can raise them.", "Branches are counted from the lowest at each wavevector.", "The phonons' mesh has 1,089 wavevectors, and a listed mode's share of the heat is that of all its equivalent wavevectors together. The modes nearest Γ also stand for the longer waves that the mesh misses, so their shares, and those of the lowest frequencies, depend on the mesh.", "Tunnelling between branches is in the conductivity, and is left out of the shares of the heat and of the medians.", "An element's sites are numbered in the order in which the structure lists them.", "The heat capacity and the diffusivity too are the vibrations' alone.", "Wavevectors q are in the reciprocal axes of the conventional cell.", "The remaining notes are on the crystal's structure and ground state.", "In our tests on oxides, the gap in r²SCAN with a U missed measured ones by 0.5 eV on average, and was about as often too wide as too narrow.", "r²SCAN+U can choose the wrong magnetic order, or give one to a crystal that really has none."], "values": {"conductivity_W_per_m_K": 5.8, "conductivity_by_axis_W_per_m_K": {"a": 5.8, "b": 5.8, "c": 6.0}, "isotopically_pure_conductivity_W_per_m_K": 5.9, "conductivity_in_100_nm_grains_W_per_m_K": 4.7, "frequency_below_which_heat_is_carried_in_100_nm_grains_cm-1": {"50%": 124, "90%": 259}, "percent_of_heat_by_the_lowest_three_branches_in_100_nm_grains": 79, "lattice_thermal_diffusivity_mm2_per_s": 1.6, "isochoric_heat_capacity_MJ_per_m3_K": 3.71, "heat_carriers": {"median_free_path_nm": 14, "median_speed_km_per_s": 4.4, "median_lifetime_ps": 2.7, "percent_of_heat_capacity_that_carries_half_the_heat": 0.92}, "frequency_below_which_heat_is_carried_cm-1": {"50%": 107, "90%": 242}, "percent_of_heat_by_frequency_cm-1": {"0 to 50": 12, "50 to 100": 35, "100 to 150": 25, "150 to 200": 14, "200 to 250": 6, "250 to 300": 4, "300 to 350": 2, "over 350": 4}, "percent_of_heat_by_branch": {"1": 25, "2": 29, "3": 30, "4": 3, "5": 2, "6": 2, "7 to 30": 11}, "modes_that_carry_the_most_heat": [{"branch": 3, "at": "q = (1/11, 0, 0)", "equivalent_wavevectors": 6, "frequency_cm-1": 60, "speed_km_per_s": 8.6, "lifetime_ps": 13, "percent_of_heat": 6.8}, {"branch": 3, "at": "q = (0, 0, 1/3)", "equivalent_wavevectors": 2, "frequency_cm-1": 67, "speed_km_per_s": 8.2, "lifetime_ps": 19, "percent_of_heat": 4.0}, {"branch": 1, "at": "q = (1/11, 0, 0)", "equivalent_wavevectors": 6, "frequency_cm-1": 31, "speed_km_per_s": 4.5, "lifetime_ps": 20, "percent_of_heat": 2.9}, {"branch": 2, "at": "q = (0, 1/11, 1/3)", "equivalent_wavevectors": 6, "frequency_cm-1": 51, "speed_km_per_s": 4.6, "lifetime_ps": 19, "percent_of_heat": 2.8}, {"branch": 2, "at": "q = (1/11, 0, 0)", "equivalent_wavevectors": 6, "frequency_cm-1": 34, "speed_km_per_s": 4.9, "lifetime_ps": 15, "percent_of_heat": 2.6}, {"branch": 3, "at": "q = (1/11, 0, 1/3)", "equivalent_wavevectors": 6, "frequency_cm-1": 90, "speed_km_per_s": 8.3, "lifetime_ps": 5.1, "percent_of_heat": 2.5}, {"branch": 2, "at": "q = (1/11, 0, 1/3)", "equivalent_wavevectors": 6, "frequency_cm-1": 48, "speed_km_per_s": 4.5, "lifetime_ps": 15, "percent_of_heat": 2.2}, {"branch": 1, "at": "q = (0, 1/11, 1/3)", "equivalent_wavevectors": 6, "frequency_cm-1": 47, "speed_km_per_s": 4.5, "lifetime_ps": 13, "percent_of_heat": 1.9}], "heat_capacity_weighted_anharmonic_linewidth_percent_of_frequency": 3.0, "cubic_forces_at_classical_thermal_displacements_percent_of_harmonic": 22, "four_phonon_percent_of_heat_carrying_phonons_scattering": 6, "tunnelling_percent_of_conductivity": 13}, "structure": {"cell": {"a": 5.081, "c": 13.844}, "sites": [["Mg", "3a", 0, 0, 0], ["Ti", "3a", 0, 0, 0.2099], ["Ti", "3a", 0, 0, 0.712], ["V", "3a", 0, 0, 0.5062], ["O", "9b", 0.0368, 0.3459, 0.2734], ["O", "9b", 0.0428, 0.6947, 0.7727]], "relaxed_in": "r²SCAN+U (U = 1.4 eV on Ti and 1 eV on V)", "starting_structure": "a calculated one from the Alexandria database"}, "ground_state": {"method": "r²SCAN+U", "program": "dft", "energy_above_hull_meV_per_atom": 21, "magnetic_order": "antiferromagnetic"}, "notes_on_the_results": {"notes": ["The conductivity would be 6% higher without four-phonon scattering, and unchanged in the relaxation-time approximation.", "Our own correction for the longest sound waves, which phono3py's mesh samples poorly, gives 11% of the conductivity.", "The grains' walls are taken to scatter every phonon. The conductivity in grains includes 0.73 W/(m K) of tunnelling, which was calculated again with the walls' scattering added to the modes' widths.", "Tunnelling isn't calculated again for the mean values without four-phonon scattering and with one isotope of each element, but is held at 0.73 W/(m K).", "By the fitted force constants, the lowest optical mode at Γ is 233 cm⁻¹, moving the atoms mostly along c, with 48% of its kinetic energy on V, 37% on Ti (37% on Ti1) and 11% on Mg; and the lowest mode of the waves that double the cell, at q = (0, 1/2, 1), is 148 cm⁻¹, with 48% of its kinetic energy on Ti (27% on Ti1 and 22% on Ti2), 25% on O (13% on O1 and 12% on O2) and 19% on V. A mode can be low because its atoms are heavy, so these shares needn't show which atom is held most loosely.", "A separate calculation of its harmonic spectrum, by frozen waves, found no imaginary mode at its own wavevectors."]}, "run_times": {"this_property": ["Drawing of randomly displaced supercells: 3 s on 4 vCPUs (AMD EPYC).", "r²SCAN+U single point, 74 runs (spin-polarised): from 20 s (60 atoms, 2×2×2 k-mesh) to 1.9 min (100 atoms, 16 k-points) on 16 vCPUs, summing to 61 min.", "PBEsol+U single point (20 atoms, 49 k-points, spin-polarised): 14 s on 4 vCPUs (AMD EPYC).", "PBEsol+U single point, 2 runs (20 atoms, spin-polarised): 12 s (242 k-points) and 13 s (256 k-points) on 16 vCPUs (AMD EPYC).", "PBEsol+U relaxation (20 atoms, 108 k-points, spin-polarised, 6 steps): 16 s on 16 vCPUs (AMD EPYC).", "PBEsol+U single point with band energies, 3 runs (20 atoms, 242 k-points, spin-polarised): from 15 s (bands at 19 k-points) to 36 s (bands at 120 k-points) on 16 vCPUs (AMD EPYC), summing to 73 s.", "PBEsol+U DFPT permittivity and Born charges with their ground state (20 atoms, 108 k-points, further k-points of its own for the field's response, spin-polarised): 33 s on 16 vCPUs (AMD EPYC).", "phono3py and FourPhonon, phonon Boltzmann transport with three-phonon scattering and randomly sampled four-phonon processes, after a fit of force constants to given forces (10 atoms, 1,089 three-phonon q-points): 5.6 min on 16 vCPUs (AMD EPYC).", "Together these used 18 vCPU-hours."]}}